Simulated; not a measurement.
{"material": "amorphous La₀.₈Zr₀.₂O₁.₆ on monolayer MoTe₂", "family": "amorphous insulators on monolayer channels", "design": {"channel": "MoTe2", "host": "La", "guest": "Zr", "share": 0.2, "nitrogen": 0}, "what": "one periodic stack of amorphous La₀.₈Zr₀.₂O₁.₆ and monolayer MoTe₂, with two interfaces", "formula": "La40Mo12Zr10H8O84Te24", "method": "A stack is periodic, with one perfect trigonal prismatic sheet of 12 formula units between the two faces of a film of the insulator. The film was melted and quenched alone by the learned potential PET-MAD, with every mass set to 25 u, and four hydrogens on each face, which extra anions balance (two H₂O in an oxide). Restraints kept it within 21 Å, the anions apart, and each hydrogen on an anion near its face. That potential, with D3's dispersion, laid the sheet on the film and set the stack's height. Then r²SCAN+rVV10 relaxed its atoms for up to about eight steps at Γ, and r²SCAN at one other k-point lined up the sheet and the film's middle by the potentials at their atoms. The insulator's edges are medians over 6 cells of the glass alone, which PET-MAD quenched and r²SCAN relaxed. They are from PBE0 with 1/ε∞ of exact exchange, in one snapshot of PET-MAD's zero-point and 300 K vibrations. The sheet is cut from the 2H crystal, as r²SCAN+rVV10 relaxes that. Its edges are the free sheet's in HSE06, each moved as spin–orbit coupling moves r²SCAN's. The code is our DFT code, but for the crystal, the spin–orbit shifts and the glass's ε∞, which are VASP's.", "check_against_measurements": {"summary": "This method failed its check, against 20 barriers for holes by photoemission on MoS₂ and WS₂ of one or more layers. A change of insulator was 1.31 eV off (root mean square), where 0.5 was allowed and predicting no change gives 1.28. The values were 1.0 eV off, and the worst, one each of TiO₂ and ZnO, 2.5 eV. Three changes of channel on silica were 0.95 eV off, against 0.57. Six conduction edges by internal photoemission were from 0.4 eV too low to 1.4 eV too high. These figures are from before hydrogen was tethered to the anions in the melt. The channel's gap, which the barrier for electrons subtracts, is unchecked, as are the density, the permittivity and the bonds.", "properties": {}}, "caveats": ["The barriers rest on the dipoles of the film's faces, which the potential and the assumed amount of hydrogen set, and the standard errors leave that out. The potential feels no long-range field, and nothing keeps a film unpolarised. So a stack's barriers are for the film's middle, between faces whose own can differ by 2 eV. An insulator that is grown on a sheet may meet it quite differently, and its screening of the sheet's gap isn't included.", "A stack has a gap if r²SCAN gives it over 0.3 eV at its one k-point. The others are averaged in, and the mean is unsound if they are the majority.", "By our own rule, a cell is partly crystallised if its cations' strongest Bragg peak is over half a perfect crystal's. Glassy ones have 0.15 to 0.4 of it, and some lie between.", "The hybrid's gaps of these glasses can miss those of real films by about 2 eV either way. Silica's is 9.9 eV against a measured 8.9 (Afanas'ev and Stesmans, 2000).", "The quick quench leaves defects in some films, such as molecules of water, or silicon with under four anions."], "this_stack": {"electron_barrier_ev": 2.698, "hole_barrier_ev": 1.404, "r2scan_gap_at_one_k_point_ev": 1.421}, "mean_of_all_stacks": {"electron_barrier_ev": 3.114, "hole_barrier_ev": 0.988, "percent_with_a_gap": 100.0}, "partly_crystallised": false, "strongest_bragg_peak_of_the_cations": 0.236, "closest_pair_across_without_hydrogen": {"atoms": "Te–O", "angstrom": 2.94}, "hydrogens_on_no_anion": 0, "oxygens_with_two_or_more_hydrogens": 0, "quench_ps": 16.2, "structure_from_learned_potential": {"lattice_angstrom": [[12.271, 0.0, 0.0], [-6.135, 10.627, 0.0], [0.0, 0.0, 25.391]], "sites_fractional": [["Mo", 0.1769, 0.6824, 0.0714], ["Te", 0.8386, 0.3476, 0.9993], ["Te", 0.8377, 0.3425, 0.1398], ["Mo", 0.3429, 0.0142, 0.0696], ["Te", 0.0063, 0.6785, 0.0045], ["Te", 0.0067, 0.6822, 0.1416], ["Mo", 0.1724, 0.1798, 0.0697], ["Te", 0.8387, 0.8444, 0.9977], ["Te", 0.8403, 0.8498, 0.1412], ["Mo", 0.3385, 0.5153, 0.0718], ["Te", 0.0082, 0.1814, 0.9977], ["Te", 0.0035, 0.1816, 0.1379], ["Mo", 0.506, 0.8459, 0.0707], ["Te", 0.1747, 0.5169, 0.9999], ["Te", 0.1698, 0.5135, 0.1413], ["Mo", 0.508, 0.3468, 0.0717], ["Te", 0.1739, 0.0134, 0.9994], ["Te", 0.1757, 0.0129, 0.1391], ["Mo", 0.6746, 0.6802, 0.0708], ["Te", 0.3414, 0.3495, 0.002], ["Te", 0.3376, 0.3453, 0.1413], ["Mo", 0.8392, 0.0126, 0.0683], ["Te", 0.5061, 0.6786, 0.0001], ["Te", 0.5074, 0.6808, 0.1415], ["Mo", 0.6705, 0.1799, 0.0697], ["Te", 0.3419, 0.8464, 0.9992], ["Te", 0.3418, 0.8484, 0.1414], ["Mo", 0.8365, 0.5104, 0.0721], ["Te", 0.5057, 0.1817, 0.9987], ["Te", 0.5061, 0.1789, 0.1425], ["Mo", 0.0048, 0.849, 0.0704], ["Te", 0.6734, 0.5121, 0.0003], ["Te", 0.6732, 0.5141, 0.1429], ["Mo", 0.0064, 0.3489, 0.0687], ["Te", 0.6702, 0.0125, 0.9993], ["Te", 0.6736, 0.0138, 0.14], ["O", 0.6794, 0.1243, 0.6238], ["La", 0.3341, 0.5392, 0.6062], ["O", 0.1473, 0.7331, 0.355], ["O", 0.1971, 0.3875, 0.7574], ["Zr", 0.3955, 0.4917, 0.7456], ["La", 0.8349, 0.0661, 0.6286], ["La", 0.7605, 0.3445, 0.4293], ["O", 0.6182, 0.9157, 0.5411], ["O", 0.5676, 0.0839, 0.2926], ["La", 0.6548, 0.2576, 0.5689], ["O", 0.4739, 0.2947, 0.5721], ["La", 0.0855, 0.6494, 0.4421], ["La", 0.7548, 0.7153, 0.5471], ["O", 0.4534, 0.1052, 0.8451], ["O", 0.8109, 0.1899, 0.3929], ["O", 0.958, 0.8088, 0.3299], ["O", 0.5539, 0.5382, 0.88], ["La", 0.5929, 0.9031, 0.3445], ["O", 0.8357, 0.211, 0.8186], ["La", 0.3149, 0.1067, 0.6075], ["La", 0.5654, 0.3537, 0.8544], ["O", 0.0918, 0.362, 0.6301], ["O", 0.3773, 0.762, 0.5907], ["O", 0.8009, 0.518, 0.8341], ["O", 0.4837, 0.1943, 0.6691], ["O", 0.9101, 0.1633, 0.5448], ["La", 0.9865, 0.8738, 0.6449], ["O", 0.369, 0.4032, 0.4414], ["O", 0.439, 0.6366, 0.7994], ["O", 0.8671, 0.7815, 0.84], ["O", 0.962, 0.7637, 0.7228], ["O", 0.0463, 0.1666, 0.4347], ["Zr", 0.8692, 0.5472, 0.6065], ["O", 0.348, 0.375, 0.6731], ["O", 0.3933, 0.566, 0.5139], ["O", 0.2646, 0.481, 0.2647], ["La", 0.2009, 0.2716, 0.2882], ["O", 0.8857, 0.4246, 0.7556], ["La", 0.8138, 0.2319, 0.2937], ["O", 0.264, 0.1084, 0.4969], ["O", 0.3483, 0.938, 0.7529], ["Zr", 0.0265, 0.3612, 0.5533], ["O", 0.7067, 0.2864, 0.8816], ["O", 0.1904, 0.835, 0.9032], ["O", 0.0906, 0.0858, 0.6094], ["O", 0.7631, 0.9005, 0.3827], ["La", 0.255, 0.1942, 0.4139], ["La", 0.8319, 0.7619, 0.4159], ["O", 0.2137, 0.0528, 0.8234], ["O", 0.9341, 0.4591, 0.2614], ["O", 0.1685, 0.5481, 0.5425], ["La", 0.8745, 0.5723, 0.3239], ["O", 0.3573, 0.2489, 0.898], ["O", 0.8587, 0.8996, 0.4928], ["La", 0.509, 0.5388, 0.3693], ["La", 0.501, 0.2171, 0.3364], ["Zr", 0.0089, 0.2912, 0.3935], ["O", 0.9962, 0.2162, 0.3168], ["La", 0.6638, 0.7388, 0.8387], ["La", 0.6574, 0.7427, 0.6786], ["O", 0.5449, 0.9369, 0.4311], ["O", 0.6952, 0.8532, 0.7623], ["La", 0.2038, 0.2513, 0.8399], ["La", 0.2235, 0.5832, 0.3375], ["O", 0.5978, 0.8983, 0.6648], ["O", 0.8816, 0.1942, 0.7086], ["La", 0.2488, 0.6187, 0.8406], ["O", 0.3892, 0.3217, 0.3319], ["La", 0.5594, 0.4231, 0.6484], ["O", 0.3839, 0.3374, 0.7895], ["O", 0.7823, 0.6367, 0.6473], ["O", 0.7502, 0.4048, 0.659], ["La", 0.019, 0.9321, 0.7827], ["O", 0.5466, 0.5797, 0.5951], ["La", 0.4218, 0.0499, 0.4692], ["La", 0.4273, 0.7618, 0.4862], ["Zr", 0.8626, 0.3844, 0.8355], ["O", 0.8782, 0.573, 0.4172], ["Zr", 0.2883, 0.927, 0.8408], ["O", 0.6688, 0.1772, 0.4899], ["La", 0.6939, 0.2231, 0.7128], ["O", 0.4536, 0.6877, 0.3453], ["O", 0.1803, 0.3274, 0.5306], ["O", 0.7554, 0.0188, 0.2847], ["O", 0.2699, 0.4519, 0.8818], ["La", 0.6229, 0.0772, 0.86], ["Zr", 0.8277, 0.0601, 0.7695], ["O", 0.1171, 0.7932, 0.8053], ["La", 0.0557, 0.0863, 0.5185], ["O", 0.2604, 0.6131, 0.4311], ["La", 0.0562, 0.4464, 0.7091], ["O", 0.066, 0.8468, 0.4307], ["O", 0.8888, 0.4064, 0.5655], ["O", 0.535, 0.2654, 0.4251], ["O", 0.7216, 0.3423, 0.338], ["O", 0.1881, 0.0665, 0.7085], ["O", 0.7158, 0.4893, 0.5541], ["La", 0.3868, 0.1519, 0.7526], ["La", 0.5081, 0.4459, 0.51], ["O", 0.2016, 0.3927, 0.3766], ["O", 0.2128, 0.6355, 0.7513], ["O", 0.9628, 0.7209, 0.5669], ["O", 0.2741, 0.8213, 0.4891], ["Zr", 0.5286, 0.9385, 0.5996], ["O", 0.0047, 0.4519, 0.3674], ["O", 0.0792, 0.078, 0.2429], ["O", 0.6421, 0.6246, 0.4599], ["Zr", 0.2378, 0.4513, 0.4691], ["La", 0.9148, 0.9834, 0.309], ["La", 0.9833, 0.6949, 0.8766], ["O", 0.448, 0.0358, 0.5661], ["La", 0.4739, 0.8307, 0.7498], ["O", 0.8034, 0.8666, 0.6096], ["La", 0.1778, 0.7434, 0.5725], ["La", 0.7924, 0.5531, 0.7426], ["O", 0.7028, 0.5997, 0.3446], ["O", 0.6154, 0.3188, 0.7676], ["O", 0.9142, 0.9946, 0.7052], ["O", 0.0398, 0.6008, 0.6497], ["La", 0.1636, 0.7799, 0.7165], ["O", 0.4298, 0.6327, 0.6898], ["O", 0.1299, 0.0665, 0.3447], ["O", 0.0031, 0.1132, 0.7998], ["O", 0.5954, 0.5565, 0.7345], ["La", 0.127, 0.2088, 0.6908], ["O", 0.6377, 0.0398, 0.7691], ["O", 0.0329, 0.3832, 0.4672], ["O", 0.755, 0.9671, 0.8557], ["O", 0.4036, 0.8424, 0.8411], ["Zr", 0.1368, 0.8973, 0.3618], ["O", 0.1943, 0.8903, 0.6316], ["O", 0.3269, 0.0376, 0.3816], ["O", 0.0281, 0.5207, 0.8636], ["La", 0.7578, 0.0366, 0.4687], ["H", 0.9431, 0.4776, 0.2243], ["H", 0.0558, 0.0775, 0.2067], ["H", 0.5512, 0.0487, 0.2577], ["H", 0.2869, 0.5196, 0.2304], ["H", 0.2627, 0.4473, 0.9197], ["H", 0.4649, 0.5116, 0.8823], ["H", 0.8261, 0.0101, 0.8789], ["H", 0.3417, 0.1646, 0.8916]]}, "structure_after_r2scan": {"lattice_angstrom": [[12.271, 0.0, 0.0], [-6.135, 10.627, 0.0], [0.0, 0.0, 25.391]], "sites_fractional": [["Mo", 0.203, 0.7337, 0.0708], ["Te", 0.8604, 0.402, 0.9974], ["Te", 0.8569, 0.3938, 0.142], ["Mo", 0.3528, 0.056, 0.0683], ["Te", 0.0247, 0.7312, 0.0073], ["Te", 0.0278, 0.7326, 0.1402], ["Mo", 0.2015, 0.2302, 0.0702], ["Te", 0.8601, 0.8971, 0.9987], ["Te", 0.8575, 0.8978, 0.1431], ["Mo", 0.3515, 0.5579, 0.0718], ["Te", 0.0278, 0.2329, 0.0019], ["Te", 0.0271, 0.2359, 0.1356], ["Mo", 0.5272, 0.905, 0.071], ["Te", 0.1952, 0.5688, 0.9981], ["Te", 0.1916, 0.5665, 0.143], ["Mo", 0.5284, 0.4066, 0.0704], ["Te", 0.1904, 0.0622, 0.9974], ["Te", 0.1985, 0.0654, 0.1426], ["Mo", 0.6997, 0.7304, 0.0712], ["Te", 0.3612, 0.3991, 0.9995], ["Te", 0.3605, 0.3959, 0.1425], ["Mo", 0.8522, 0.0576, 0.0699], ["Te", 0.526, 0.7301, 0.0028], ["Te", 0.5259, 0.7312, 0.1395], ["Mo", 0.7009, 0.2315, 0.0687], ["Te", 0.3611, 0.8966, 0.9967], ["Te", 0.3615, 0.9004, 0.1426], ["Mo", 0.8507, 0.556, 0.0731], ["Te", 0.5273, 0.2326, 0.0014], ["Te", 0.5266, 0.2299, 0.1369], ["Mo", 0.0266, 0.9075, 0.0724], ["Te", 0.6968, 0.566, 0.9987], ["Te", 0.6915, 0.5642, 0.1444], ["Mo", 0.027, 0.4093, 0.0694], ["Te", 0.6921, 0.0634, 0.9977], ["Te", 0.6945, 0.0668, 0.1422], ["O", 0.6692, 0.1083, 0.6229], ["La", 0.3243, 0.5236, 0.6043], ["O", 0.1342, 0.7071, 0.3526], ["O", 0.1941, 0.3779, 0.7592], ["Zr", 0.3908, 0.4785, 0.7454], ["La", 0.8293, 0.0578, 0.6267], ["La", 0.7514, 0.3252, 0.427], ["O", 0.6104, 0.8988, 0.5399], ["O", 0.5633, 0.0601, 0.2906], ["La", 0.6499, 0.2452, 0.5683], ["O", 0.4703, 0.2827, 0.5709], ["La", 0.0801, 0.616, 0.444], ["La", 0.7526, 0.7097, 0.5461], ["O", 0.4367, 0.0901, 0.8571], ["O", 0.8123, 0.1748, 0.3933], ["O", 0.9552, 0.7887, 0.3282], ["O", 0.5449, 0.5283, 0.8861], ["La", 0.5923, 0.8842, 0.3423], ["O", 0.8243, 0.2003, 0.8152], ["La", 0.3124, 0.0971, 0.6093], ["La", 0.5558, 0.3384, 0.8602], ["O", 0.0824, 0.3518, 0.6306], ["O", 0.3703, 0.7448, 0.5898], ["O", 0.7841, 0.5028, 0.8348], ["O", 0.4808, 0.1887, 0.6716], ["O", 0.9051, 0.155, 0.5428], ["La", 0.9817, 0.8658, 0.6459], ["O", 0.3671, 0.3863, 0.4365], ["O", 0.4331, 0.6229, 0.7998], ["O", 0.8588, 0.7662, 0.8412], ["O", 0.9578, 0.7566, 0.7249], ["O", 0.0917, 0.2035, 0.4395], ["Zr", 0.8647, 0.5386, 0.6067], ["O", 0.3405, 0.3593, 0.6743], ["O", 0.3802, 0.5406, 0.512], ["O", 0.2598, 0.4681, 0.2562], ["La", 0.197, 0.2622, 0.2885], ["O", 0.8776, 0.4174, 0.7543], ["La", 0.8117, 0.21, 0.2925], ["O", 0.2598, 0.0945, 0.495], ["O", 0.345, 0.9295, 0.7563], ["Zr", 0.0203, 0.3549, 0.5529], ["O", 0.705, 0.2755, 0.888], ["O", 0.1783, 0.8323, 0.9103], ["O", 0.0899, 0.0769, 0.6089], ["O", 0.7648, 0.8846, 0.3783], ["La", 0.2639, 0.1752, 0.4106], ["La", 0.8297, 0.7441, 0.4145], ["O", 0.2068, 0.0424, 0.8252], ["O", 0.9639, 0.4445, 0.2663], ["O", 0.1509, 0.5437, 0.5434], ["La", 0.8834, 0.5558, 0.3255], ["O", 0.3428, 0.2418, 0.9053], ["O", 0.8602, 0.8971, 0.4903], ["La", 0.5068, 0.521, 0.3651], ["La", 0.4986, 0.1965, 0.3324], ["Zr", 0.0078, 0.2832, 0.3919], ["O", 0.9885, 0.1952, 0.3189], ["La", 0.6546, 0.7245, 0.8386], ["La", 0.6507, 0.7309, 0.6778], ["O", 0.5423, 0.9159, 0.4289], ["O", 0.6903, 0.8385, 0.7621], ["La", 0.1963, 0.2419, 0.8389], ["La", 0.2217, 0.5702, 0.3325], ["O", 0.586, 0.8822, 0.6645], ["O", 0.8759, 0.1826, 0.7079], ["La", 0.2369, 0.6028, 0.8374], ["O", 0.3906, 0.306, 0.3255], ["La", 0.5544, 0.4153, 0.646], ["O", 0.3834, 0.3267, 0.7925], ["O", 0.7787, 0.63, 0.6479], ["O", 0.7429, 0.3981, 0.6602], ["La", 0.0121, 0.9224, 0.7853], ["O", 0.5407, 0.5707, 0.5932], ["La", 0.418, 0.028, 0.4679], ["La", 0.4212, 0.7377, 0.4844], ["Zr", 0.8463, 0.3709, 0.8343], ["O", 0.8729, 0.5516, 0.4181], ["Zr", 0.2785, 0.9149, 0.8468], ["O", 0.6557, 0.1595, 0.4889], ["La", 0.6888, 0.2123, 0.7124], ["O", 0.4502, 0.6707, 0.338], ["O", 0.1771, 0.325, 0.5357], ["O", 0.7542, 1.0, 0.2797], ["O", 0.2468, 0.4356, 0.8828], ["La", 0.6146, 0.0703, 0.855], ["Zr", 0.8198, 0.0468, 0.7679], ["O", 0.1101, 0.7766, 0.8102], ["La", 0.0576, 0.0824, 0.5184], ["O", 0.2571, 0.5864, 0.429], ["La", 0.0481, 0.4377, 0.708], ["O", 0.0599, 0.8281, 0.4298], ["O", 0.8774, 0.3921, 0.5676], ["O", 0.5257, 0.2466, 0.4206], ["O", 0.7199, 0.3219, 0.3342], ["O", 0.179, 0.0533, 0.7109], ["O", 0.7108, 0.4813, 0.5541], ["La", 0.3798, 0.1389, 0.755], ["La", 0.5056, 0.4338, 0.5077], ["O", 0.1977, 0.3816, 0.3656], ["O", 0.2096, 0.628, 0.7487], ["O", 0.9573, 0.7116, 0.5675], ["O", 0.2736, 0.8031, 0.4859], ["Zr", 0.5204, 0.9215, 0.5985], ["O", 0.9997, 0.4382, 0.3706], ["O", 0.059, 0.0826, 0.2335], ["O", 0.6373, 0.6179, 0.4603], ["Zr", 0.2294, 0.42, 0.4658], ["La", 0.9148, 0.9638, 0.3062], ["La", 0.9716, 0.6772, 0.8778], ["O", 0.4345, 0.0149, 0.5664], ["La", 0.4654, 0.8157, 0.7493], ["O", 0.7981, 0.8588, 0.609], ["La", 0.1772, 0.7415, 0.5707], ["La", 0.793, 0.5523, 0.742], ["O", 0.7024, 0.5798, 0.3455], ["O", 0.6081, 0.2723, 0.7814], ["O", 0.9066, 0.9831, 0.7056], ["O", 0.0304, 0.5929, 0.652], ["La", 0.1597, 0.7746, 0.7183], ["O", 0.4233, 0.6166, 0.69], ["O", 0.1276, 0.0483, 0.3409], ["O", 0.9916, 0.1004, 0.8019], ["O", 0.5891, 0.5401, 0.7345], ["La", 0.1209, 0.1986, 0.6908], ["O", 0.6311, 0.0232, 0.766], ["O", 0.0277, 0.3754, 0.4675], ["O", 0.7387, 0.9525, 0.8573], ["O", 0.3862, 0.8249, 0.8441], ["Zr", 0.1332, 0.8746, 0.3618], ["O", 0.19, 0.8812, 0.6336], ["O", 0.3239, 0.0139, 0.3793], ["O", 0.0134, 0.5046, 0.8623], ["La", 0.7486, 0.0187, 0.4691], ["H", 0.9916, 0.4676, 0.2305], ["H", 0.0105, 0.1072, 0.2115], ["H", 0.5529, 0.0217, 0.2565], ["H", 0.3346, 0.5243, 0.2368], ["H", 0.2453, 0.4339, 0.9207], ["H", 0.4552, 0.4992, 0.8849], ["H", 0.8128, 0.9969, 0.8791], ["H", 0.3313, 0.1587, 0.8983]]}, "definitions": "The barrier for holes is the channel's valence edge less the insulator's, and that for electrons is the insulator's conduction edge less the channel's. By our own rule, the glass's valence edge passes over one filled level for every 20 anions, which in oxides usually puts it 0.2 to 0.7 eV under the highest, and with nitrogen can put it further. Its conduction edge passes over up to as many empty levels that are spread over fewer than ten atoms.", "run_times": ["r²SCAN and HSE06 on the channel in our DFT code, 2 runs (3 to 12 atoms): 17 to 235 s each on 16 vCPUs (AMD EPYC, Intel Xeon).", "melt, quench and vibrations of the glass with PET-MAD, 6 runs (91 atoms): 1,679 to 1,784 s each on 4 vCPUs (AMD EPYC).", "r²SCAN relaxation of the glass in our DFT code, 6 runs (91 atoms): 136 to 759 s each on 16 vCPUs (AMD EPYC, Intel Xeon).", "levels of the glass in our DFT code, once with HSE06 and twice with dielectric-dependent PBE0, 6 runs (91 atoms): 269 to 463 s each on 16 vCPUs (AMD EPYC, Intel Xeon).", "melt and quench of the film with PET-MAD, 16 runs (142 atoms): 1,518 to 3,290 s each on 4 vCPUs (AMD EPYC).", "relaxation of the sheet on the film with PET-MAD and D3, 16 runs (178 atoms): 499 to 739 s each on 4 vCPUs (AMD EPYC).", "r²SCAN+rVV10 relaxation of the stack in our DFT code, 16 runs (178 atoms): 115 to 653 s each on 16 vCPUs (AMD EPYC, Intel Xeon)."]}